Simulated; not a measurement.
{"formula": "Fe(BF4)F", "space_group": "C2/c", "property": "effective masses", "method": {"name": "r²SCAN+U without spin–orbit coupling or phonons, as the bare bands' conductivity masses, averaged over each edge's carriers at 300 K", "program": "The DFT code and BoltzTraP2 26.3.1"}, "notes": ["A carrier's mass is the harmonic mean over directions.", "The distance to the next band is the least at one k-point, among the states within 0.1 eV of the edge.", "The moments are held in their order, which a real crystal may have lost at 300 K. Another order, even of nearly the same energy, can halve or double a heavy mass.", "Values are capped at 50 mₑ. A heavier mass is only rough, and the interpolation's noise can make it far too light.", "These masses can depend strongly on the U, and with the same U two codes differed by a quarter in one of our tests. Real carriers in such a crystal may hop as small polarons, which are left out.", "Coordinates of k are in the reciprocal axes of the conventional cell.", "The remaining notes are on the crystal's structure and ground state.", "In our tests on five chlorides and bromides, the gap in r²SCAN with a U was up to 1.5 eV too narrow. We have tested no fluoride, whose gap may be several eV too narrow.", "r²SCAN+U can choose the wrong magnetic order, or give one to a crystal that really has none."], "caution": "Some of these results are doubtful; see the notes after them.", "structure": {"cell": {"a": 6.954, "b": 8.123, "c": 7.227, "beta": 116.09}, "sites": [["Fe", "4a", 0, 0, 0], ["B", "4e", 0, 0.3404, 0.25], ["F", "4e", 0, 0.9189, 0.25], ["F", "8f", 0.0868, 0.2407, 0.147], ["F", "8f", 0.1614, 0.4396, 0.3931]], "relaxed_in": "r²SCAN+U (U = 2.5 eV on Fe)", "starting_structure": "a calculated one from the Alexandria database"}, "values": {"electron_mass_mₑ": "over 50", "electron_masses_by_direction_mₑ": {"along c": "over 50", "normal to the bc plane": "over 50", "along b": "over 50"}, "electron_density_of_states_mass_mₑ": "over 50", "conduction_bottom_at": "zone-boundary point k = (1, 0, −0.5)", "distance_to_the_next_conduction_band_of_its_spin_eV": 0.04, "hole_mass_mₑ": "over 50", "hole_masses_by_direction_mₑ": {"along b": 32, "along a": 44, "normal to the ab plane": "over 50"}, "hole_density_of_states_mass_mₑ": 32, "effective_density_of_valence_states_at_300_K_per_cm3": 4.6e+21, "valence_top_at": "zone-boundary point k = (0.5, 0.5, −0.5)", "distance_to_the_next_valence_band_of_its_spin_eV": 1.67}, "ground_state": {"method": "r²SCAN+U", "program": "dft", "energy_above_hull_meV_per_atom": 5, "magnetic_order": "antiferromagnetic"}, "notes_on_the_results": {"notes": ["The conduction band comes within 0.02 eV of its bottom at the zone-boundary point k = (0.5, 0.5, −0.5) too.", "Electrons, whose edge lies at the zone-boundary point k = (1, 0, −0.5): 620 mₑ along c, 6200 normal to the bc plane and 9100 along b, with a harmonic mean of 1600. Their band comes within 0.02 eV of that edge at the zone-boundary point k = (0.5, 0.5, −0.5), where the gap counts as direct. Their density-of-states mass, with all bands and valleys, is 56 mₑ. At the edge's own wavevector, the next band of its spin lies 0.05 eV higher. Among the states within 0.1 eV of the edge, that vertical distance falls to about 0.04 eV.", "Holes, whose edge lies at the zone-boundary point k = (0.5, 0.5, −0.5): 32.2 mₑ along b, 43.8 along a and 21000 normal to the ab plane, with a harmonic mean of 56. Their density-of-states mass, with all bands and valleys, is 32.0 mₑ. At the edge's own wavevector, the next band of its spin lies 1.84 eV lower. Among the states within 0.1 eV of the edge, that vertical distance falls to about 1.67 eV.", "The remaining notes are on the crystal's structure and ground state.", "The crystal lies 5 meV per atom above another structure of this formula, one from our own calculations in space group P4/n."], "on_the_method": {"known_error": "We have no test on magnets or on bands as narrow as its electrons' and holes', whose masses depend strongly on the functional and the U, and whose real carriers often hop as small polarons."}}, "run_times": {"this_property": ["r²SCAN+U single point with band energies, 4 runs (14 atoms, 243 k-points, spin-polarised): from 20 s (bands at 47 k-points) to 38 s (bands at 148 k-points) on 16 vCPUs (AMD EPYC), summing to 2.0 min.", "BoltzTraP2, band interpolation and Boltzmann transport (14 atoms, 8 bands, 155 irreducible k-points): 8 s on 4 vCPUs (Intel Xeon).", "Together these used 33 vCPU-minutes."]}}